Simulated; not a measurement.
{"formula": "RbLaSnS4", "space_group": "P2_1/m", "property": "refractive index and optical absorption", "method": {"name": "r²SCAN+rVV10 by independent particles, moved to HSE06's gap, without excitons, local fields, phonons or spin–orbit coupling", "program": "dft", "known_error": "In our tests on 54 crystals with direct gaps over 1.2 eV, it missed the refractive index measured below the gap by 3% on average, while Abbe numbers were about a quarter too high, and absorption near the edge was often only half the measured."}, "notes": ["r²SCAN+rVV10 misplaces the f levels of La, so the transitions from or to them are unreliable.", "The onsets share the error of HSE06's gap. In our tests on 150 semiconductors to which it gave 1 to 4 eV, HSE06 missed the measured gap by 0.3 eV on average, and was up to about 1 eV too narrow in ionic ones.", "Coordinates of k are in the reciprocal axes of the conventional cell.", "The remaining notes are on the crystal's structure and ground state.", "The gap in r²SCAN+rVV10 is typically 20 to 30% too narrow, by our tests."], "structure": {"cell": {"a": 6.898, "b": 6.849, "c": 9.022, "beta": 107.89}, "sites": [["Rb", "2e", 0.2413, 0.25, 0.4402], ["La", "2e", 0.2705, 0.25, 0.9446], ["Sn", "2e", 0.7255, 0.25, 0.8203], ["S", "2e", 0.9292, 0.25, 0.6535], ["S", "2e", 0.9393, 0.25, 0.0843], ["S", "4f", 0.488, 0.5134, 0.7861]], "relaxed_in": "r²SCAN+rVV10", "starting_structure": "a calculated one from the Alexandria database"}, "values": {"refractive_index_at_long_wavelengths": 2.2, "electronic_permittivity": 4.85, "refractive_index_at_589_nm": 2.31, "refractive_index_at_589_nm_by_polarisation": {"at 28° from c": 2.25, "along b": 2.31, "at 11° from a": 2.37}, "birefringence_at_long_wavelengths": 0.095, "birefringence_at_589_nm": 0.118, "abbe_number": 15, "onset_of_direct_absorption_at_1_per_μm_eV": 3.33, "onset_above_band_gap_eV": 0.26, "onset_of_direct_absorption_at_10_per_μm_eV": 4.04, "direct_absorption_at_589_nm_per_μm": 0, "efficiency_of_an_ideal_solar_cell_0.5_μm_thick_by_direct_absorption_percent": 1.9}, "ground_state": {"method": "r²SCAN+rVV10", "program": "dft", "energy_above_hull_meV_per_atom": 31, "magnetic_order": "none"}, "notes_on_the_results": {"notes": ["Every transition is moved up by 0.59 eV, which makes the least direct gap 3.27 eV, as in HSE06. The band gap in HSE06 is 3.08 eV, and without phonons nothing is absorbed between the two.", "The transition across r²SCAN+rVV10's least direct gap, at a point near k = (0.4, 0, −0.1), is weak: its Kane energy 2|p|²/m is 0.10 eV, as a mean over polarisations. The first transition at that point whose mean Kane energy is 1 eV or more lies 0.95 eV higher.", "Some polarisation reaches 1 per μm at 3.28 eV, and at 3.84 eV all of them do, a spread of 0.56 eV. The first polarisation lies along b and the last at 39° from a, 90° apart.", "Up to 10 eV, the mean ε₂, smoothed by 0.1 eV, has peaks of 5.6 at 5.0 eV and 8.5 at 6.8 eV.", "Sunlight (AM1.5G) offers 1.5 mA/cm² above the band gap of 3.08 eV, of which a film 500 nm thick on a mirror, with no reflection at its front, absorbs 0.8 by direct transitions. With only the radiative loss of a perfect absorber with that gap, a film's efficiency would be 1.9%."]}, "run_times": {"this_property": ["HSE06 single point with band energies (14 atoms, 24 k-points, bands at 4 k-points): 23 s on 16 vCPUs (Intel Xeon).", "r²SCAN+rVV10 single point with independent-particle optics (14 atoms, 48 k-points, 154 bands, k·p interpolation between the k-points): 7.1 min on 4 vCPUs (Intel Xeon).", "r²SCAN+rVV10 single point with independent-particle optics (14 atoms, 48 k-points, 1 k-point for the optics, 55 empty bands): 2.9 min on 4 vCPUs (Intel Xeon).", "Together these used 46 vCPU-minutes."]}}